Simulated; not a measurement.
{"series": "A free film of Hf0.5Zr0.5O2 with faces that come from the fluorite cube's {100}, 6 layers of cations thick, at +3% biaxial strain, bare", "what_changes": "the phase and its face", "about": "These values are gathered from the members' own records, and the series may have further members that aren't given here. A pair of members is compared in the methods that have both. The methods disagree on it if two put it in opposite orders, each by more than any stated margin, and it's otherwise too close to tell if one is within that margin. Signs are counted likewise. A percentage is null where the mean size is within the margin. Agreement between methods doesn't show that they're right.", "quantities": [{"quantity": "the mean surface energy of its two faces, in J/m²", "methods_and_checks": ["Single points, in VASP unless another code is named, on r²SCAN+rVV10 structures that the learned potential PET-MAD searched, at 0 K with static nuclei. One-shot HSE06 is HSE06's energy and levels on r²SCAN+rVV10's orbitals, without self-consistency. r²SCAN+rVV10's bare surface energies, as means over Wulff shapes, against 17 measured on oxides, nearly all by calorimetry on powders: 28% off on average (our mark is 25%), and 7 are too large in size; the changes between them are 79% off (mark 50%), and 37 of 49 go the right way. This missed our marks. The measurements disagree too: monoclinic ZrO2 has 3.45 J/m² by its heat of solution (Radha et al., 2009), and 1.93 by that of adsorbing water (Drazin and Castro, 2015). r²SCAN+rVV10's shifts of the outer atoms, against 18 from diffraction on TiO2, Al2O3, MgO and ZnO: 64% off on average (our mark is 40%), and 12 are too large in size; 16 of 18 have the right sign. This missed our marks. A search with twice the effort, from another seed, found a lower form, by over 0.02 J/m², in 0 of 40 bare films that keep their phase. The largest gain was 0.00 J/m², or 0% of their mean surface energy. The records give the forms so found, but a film with no such start may have missed as much."], "members": [{"member": "antipolar orthorhombic (Pbca), (001)", "note": "A film that we count as having left this phase is 0.21 J/m² lower in r²SCAN+rVV10. Any faces with which it leaves its phase are passed over, so its faces needn't be those that it has at other thicknesses. It was cut through a plane of cations, which left at least one face grooved or stepped, with its outer plane only partly filled. Its layers here are equal groups of cations in order of their heights as cut, and one may span two planes.", "r²SCAN+rVV10": 1.929, "r²SCAN": 1.672, "PBEsol": 1.531, "LDA": 1.749, "one-shot HSE06": 1.525}, {"member": "antipolar orthorhombic (Pbca), (010)", "note": "A film that we count as having left this phase is 0.19 J/m² lower in r²SCAN+rVV10. Any faces with which it leaves its phase are passed over, so its faces needn't be those that it has at other thicknesses.", "r²SCAN+rVV10": 1.758, "r²SCAN": 1.481, "PBEsol": 1.353, "LDA": 1.59, "one-shot HSE06": 1.265}, {"member": "antipolar orthorhombic (Pbca), (100)", "note": "A film that we count as having left this phase is 0.20 J/m² lower in r²SCAN+rVV10. Any faces with which it leaves its phase are passed over, so its faces needn't be those that it has at other thicknesses.", "r²SCAN+rVV10": 2.028, "r²SCAN": 1.787, "PBEsol": 1.633, "LDA": 1.838, "one-shot HSE06": 1.645, "HSE06": 1.641}, {"member": "monoclinic (P2₁/c), (001)", "r²SCAN+rVV10": 1.944, "r²SCAN": 1.679, "PBEsol": 1.609, "LDA": 1.875, "one-shot HSE06": 1.498, "HSE06": 1.495}, {"member": "monoclinic (P2₁/c), (010)", "r²SCAN+rVV10": 1.858, "r²SCAN": 1.647, "PBEsol": 1.57, "LDA": 1.838, "one-shot HSE06": 1.576, "HSE06": 1.576}, {"member": "monoclinic (P2₁/c), (100)", "r²SCAN+rVV10": 1.936, "r²SCAN": 1.718, "PBEsol": 1.584, "LDA": 1.791, "one-shot HSE06": 1.601, "HSE06": 1.598}, {"member": "non-polar orthorhombic (Pbcn), (100)", "note": "A film that we count as having left this phase is 0.21 J/m² lower in r²SCAN+rVV10. Any faces with which it leaves its phase are passed over, so its faces needn't be those that it has at other thicknesses.", "r²SCAN+rVV10": 1.979, "r²SCAN": 1.761, "PBEsol": 1.592, "LDA": 1.777, "one-shot HSE06": 1.608, "HSE06": 1.603}, {"member": "polar orthorhombic (Pca2₁), (001)", "note": "It has left its phase, as it was cut, and its middle fits the monoclinic (P2₁/c) crystal."}, {"member": "polar orthorhombic (Pca2₁), (010)", "note": "A film that we count as having left this phase is 0.22 J/m² lower in r²SCAN+rVV10. Any faces with which it leaves its phase are passed over, so its faces needn't be those that it has at other thicknesses.", "r²SCAN+rVV10": 2.034, "r²SCAN": 1.811, "PBEsol": 1.644, "LDA": 1.842, "one-shot HSE06": 1.695, "HSE06": 1.691}, {"member": "polar orthorhombic (Pca2₁), (100)", "note": "A film that we count as having left this phase is 0.46 J/m² lower in r²SCAN+rVV10. Any faces with which it leaves its phase are passed over, so its faces needn't be those that it has at other thicknesses.", "r²SCAN+rVV10": 2.004, "r²SCAN": 1.734, "PBEsol": 1.622, "LDA": 1.868, "one-shot HSE06": 1.542, "HSE06": 1.538}, {"member": "tetragonal (P4₂/nmc), (001)", "note": "It keeps its phase only while its symmetry is held.", "r²SCAN+rVV10": 1.676, "r²SCAN": 1.41, "PBEsol": 1.381, "LDA": 1.668, "one-shot HSE06": 1.261, "HSE06": 1.264}, {"member": "tetragonal (P4₂/nmc), (110)", "note": "It keeps its phase only while its symmetry is held.", "r²SCAN+rVV10": 2.36, "r²SCAN": 2.11, "PBEsol": 2.03, "LDA": 2.325, "one-shot HSE06": 2.01, "HSE06": 2.007}], "agreement": {"margin": 0.02, "all methods": {"on_each_member's_sign": {"agree": 11, "disagree": 0}, "on_each_pair's_order": {"agree": 33, "disagree": 15, "too_close_to_tell": 7}}, "r²SCAN against r²SCAN+rVV10": {"on_each_member's_sign": {"agree": 11, "disagree": 0}, "on_each_pair's_order": {"agree": 49, "disagree": 1, "too_close_to_tell": 5}, "mean_difference": -0.245, "mean_absolute_difference_as_percent_of_the_mean_size": 12.5, "mean_absolute_difference_in_changes_between_members_as_percent_of_their_mean_size": 15.0}, "PBEsol against r²SCAN+rVV10": {"on_each_member's_sign": {"agree": 11, "disagree": 0}, "on_each_pair's_order": {"agree": 44, "disagree": 2, "too_close_to_tell": 9}, "mean_difference": -0.36, "mean_absolute_difference_as_percent_of_the_mean_size": 18.4, "mean_absolute_difference_in_changes_between_members_as_percent_of_their_mean_size": 25.6}, "LDA against r²SCAN+rVV10": {"on_each_member's_sign": {"agree": 11, "disagree": 0}, "on_each_pair's_order": {"agree": 38, "disagree": 9, "too_close_to_tell": 8}, "mean_difference": -0.122, "mean_absolute_difference_as_percent_of_the_mean_size": 6.3, "mean_absolute_difference_in_changes_between_members_as_percent_of_their_mean_size": 45.5}, "one-shot HSE06 against r²SCAN+rVV10": {"on_each_member's_sign": {"agree": 11, "disagree": 0}, "on_each_pair's_order": {"agree": 43, "disagree": 5, "too_close_to_tell": 7}, "mean_difference": -0.389, "mean_absolute_difference_as_percent_of_the_mean_size": 19.9, "mean_absolute_difference_in_changes_between_members_as_percent_of_their_mean_size": 39.2}, "HSE06 against r²SCAN+rVV10": {"on_each_member's_sign": {"agree": 9, "disagree": 0}, "on_each_pair's_order": {"agree": 29, "disagree": 4, "too_close_to_tell": 3}, "mean_difference": -0.378, "mean_absolute_difference_as_percent_of_the_mean_size": 19.1, "mean_absolute_difference_in_changes_between_members_as_percent_of_their_mean_size": 35.4}}}, {"quantity": "the film's energy over the compound's usual crystal, in meV per cation", "methods_and_checks": ["Single points, in VASP unless another code is named, on r²SCAN+rVV10 structures that the learned potential PET-MAD searched, at 0 K with static nuclei. One-shot HSE06 is HSE06's energy and levels on r²SCAN+rVV10's orbitals, without self-consistency. r²SCAN+rVV10's bare surface energies, as means over Wulff shapes, against 17 measured on oxides, nearly all by calorimetry on powders: 28% off on average (our mark is 25%), and 7 are too large in size; the changes between them are 79% off (mark 50%), and 37 of 49 go the right way. This missed our marks. The measurements disagree too: monoclinic ZrO2 has 3.45 J/m² by its heat of solution (Radha et al., 2009), and 1.93 by that of adsorbing water (Drazin and Castro, 2015). r²SCAN+rVV10's shifts of the outer atoms, against 18 from diffraction on TiO2, Al2O3, MgO and ZnO: 64% off on average (our mark is 40%), and 12 are too large in size; 16 of 18 have the right sign. This missed our marks. A search with twice the effort, from another seed, found a lower form, by over 0.02 J/m², in 0 of 40 bare films that keep their phase. The largest gain was 0.00 J/m², or 0% of their mean surface energy. The records give the forms so found, but a film with no such start may have missed as much."], "members": [{"member": "antipolar orthorhombic (Pbca), (001)", "note": "A film that we count as having left this phase is 0.21 J/m² lower in r²SCAN+rVV10. Any faces with which it leaves its phase are passed over, so its faces needn't be those that it has at other thicknesses. It was cut through a plane of cations, which left at least one face grooved or stepped, with its outer plane only partly filled. Its layers here are equal groups of cations in order of their heights as cut, and one may span two planes.", "r²SCAN+rVV10": 670.1, "r²SCAN": 603.2, "PBEsol": 575.4, "LDA": 666.6, "one-shot HSE06": 590.9}, {"member": "antipolar orthorhombic (Pbca), (010)", "note": "A film that we count as having left this phase is 0.19 J/m² lower in r²SCAN+rVV10. Any faces with which it leaves its phase are passed over, so its faces needn't be those that it has at other thicknesses.", "r²SCAN+rVV10": 591.7, "r²SCAN": 520.7, "PBEsol": 499.0, "LDA": 590.6, "one-shot HSE06": 486.5}, {"member": "antipolar orthorhombic (Pbca), (100)", "note": "A film that we count as having left this phase is 0.20 J/m² lower in r²SCAN+rVV10. Any faces with which it leaves its phase are passed over, so its faces needn't be those that it has at other thicknesses.", "r²SCAN+rVV10": 692.2, "r²SCAN": 631.0, "PBEsol": 598.2, "LDA": 682.0, "one-shot HSE06": 620.1, "HSE06": 619.5}, {"member": "monoclinic (P2₁/c), (001)", "r²SCAN+rVV10": 651.9, "r²SCAN": 563.8, "PBEsol": 553.8, "LDA": 669.9, "one-shot HSE06": 525.4, "HSE06": 524.0}, {"member": "monoclinic (P2₁/c), (010)", "r²SCAN+rVV10": 592.4, "r²SCAN": 519.1, "PBEsol": 511.7, "LDA": 620.2, "one-shot HSE06": 504.0, "HSE06": 503.6}, {"member": "monoclinic (P2₁/c), (100)", "r²SCAN+rVV10": 660.7, "r²SCAN": 583.2, "PBEsol": 553.7, "LDA": 654.2, "one-shot HSE06": 561.7, "HSE06": 560.6}, {"member": "non-polar orthorhombic (Pbcn), (100)", "note": "A film that we count as having left this phase is 0.21 J/m² lower in r²SCAN+rVV10. Any faces with which it leaves its phase are passed over, so its faces needn't be those that it has at other thicknesses.", "r²SCAN+rVV10": 811.3, "r²SCAN": 707.1, "PBEsol": 698.7, "LDA": 827.9, "one-shot HSE06": 634.9, "HSE06": 635.3}, {"member": "polar orthorhombic (Pca2₁), (001)", "note": "It has left its phase, as it was cut, and its middle fits the monoclinic (P2₁/c) crystal.", "r²SCAN+rVV10": 602.4, "r²SCAN": 531.1, "PBEsol": 498.1, "LDA": 576.7, "one-shot HSE06": 502.3, "HSE06": 501.3}, {"member": "polar orthorhombic (Pca2₁), (010)", "note": "A film that we count as having left this phase is 0.22 J/m² lower in r²SCAN+rVV10. Any faces with which it leaves its phase are passed over, so its faces needn't be those that it has at other thicknesses.", "r²SCAN+rVV10": 704.4, "r²SCAN": 641.5, "PBEsol": 609.9, "LDA": 695.5, "one-shot HSE06": 629.3, "HSE06": 628.5}, {"member": "polar orthorhombic (Pca2₁), (100)", "note": "A film that we count as having left this phase is 0.46 J/m² lower in r²SCAN+rVV10. Any faces with which it leaves its phase are passed over, so its faces needn't be those that it has at other thicknesses.", "r²SCAN+rVV10": 686.5, "r²SCAN": 614.2, "PBEsol": 597.3, "LDA": 695.6, "one-shot HSE06": 587.5, "HSE06": 586.5}, {"member": "tetragonal (P4₂/nmc), (001)", "note": "It keeps its phase only while its symmetry is held.", "r²SCAN+rVV10": 676.9, "r²SCAN": 606.0, "PBEsol": 609.8, "LDA": 721.9, "one-shot HSE06": 597.5, "HSE06": 597.2}, {"member": "tetragonal (P4₂/nmc), (110)", "note": "It keeps its phase only while its symmetry is held.", "r²SCAN+rVV10": 852.1, "r²SCAN": 782.5, "PBEsol": 773.4, "LDA": 885.4, "one-shot HSE06": 780.3, "HSE06": 779.0}], "agreement": {"margin": 3.0, "all methods": {"on_each_member's_sign": {"agree": 12, "disagree": 0}, "on_each_pair's_order": {"agree": 54, "disagree": 9, "too_close_to_tell": 3}}, "r²SCAN against r²SCAN+rVV10": {"on_each_member's_sign": {"agree": 12, "disagree": 0}, "on_each_pair's_order": {"agree": 64, "disagree": 0, "too_close_to_tell": 2}, "mean_difference": -74.1, "mean_absolute_difference_as_percent_of_the_mean_size": 10.9, "mean_absolute_difference_in_changes_between_members_as_percent_of_their_mean_size": 13.7}, "PBEsol against r²SCAN+rVV10": {"on_each_member's_sign": {"agree": 12, "disagree": 0}, "on_each_pair's_order": {"agree": 58, "disagree": 3, "too_close_to_tell": 5}, "mean_difference": -92.8, "mean_absolute_difference_as_percent_of_the_mean_size": 13.6, "mean_absolute_difference_in_changes_between_members_as_percent_of_their_mean_size": 16.7}, "LDA against r²SCAN+rVV10": {"on_each_member's_sign": {"agree": 12, "disagree": 0}, "on_each_pair's_order": {"agree": 56, "disagree": 8, "too_close_to_tell": 2}, "mean_difference": 7.83, "mean_absolute_difference_as_percent_of_the_mean_size": 2.5, "mean_absolute_difference_in_changes_between_members_as_percent_of_their_mean_size": 27.8}, "one-shot HSE06 against r²SCAN+rVV10": {"on_each_member's_sign": {"agree": 12, "disagree": 0}, "on_each_pair's_order": {"agree": 62, "disagree": 2, "too_close_to_tell": 2}, "mean_difference": -97.7, "mean_absolute_difference_as_percent_of_the_mean_size": 14.3, "mean_absolute_difference_in_changes_between_members_as_percent_of_their_mean_size": 34.7}, "HSE06 against r²SCAN+rVV10": {"on_each_member's_sign": {"agree": 10, "disagree": 0}, "on_each_pair's_order": {"agree": 43, "disagree": 1, "too_close_to_tell": 1}, "mean_difference": -99.5, "mean_absolute_difference_as_percent_of_the_mean_size": 14.4, "mean_absolute_difference_in_changes_between_members_as_percent_of_their_mean_size": 36.3}}}, {"quantity": "the film's gap, in eV", "methods_and_checks": ["Single points, in VASP unless another code is named, on r²SCAN+rVV10 structures that the learned potential PET-MAD searched, at 0 K with static nuclei. One-shot HSE06 is HSE06's energy and levels on r²SCAN+rVV10's orbitals, without self-consistency. The crystals' ionisation energies in HSE06, one-shot or self-consistent, against 9 from photoemission on oxides and GaN: 7% off on average (our mark is 10%), and 3 are too large in size; the changes between them are 71% off (mark 50%), and 24 of 27 go the right way. This missed our marks. A search with twice the effort, from another seed, found a lower form, by over 0.02 J/m², in 0 of 40 bare films that keep their phase. The largest gain was 0.00 J/m², or 0% of their mean surface energy. The records give the forms so found, but a film with no such start may have missed as much. One-shot gaps are wider than self-consistent ones by 10% in TiO2, 32% in CeO2, and within 5% of them in our other compounds that had both."], "members": [{"member": "antipolar orthorhombic (Pbca), (001)", "note": "A film that we count as having left this phase is 0.21 J/m² lower in r²SCAN+rVV10. Any faces with which it leaves its phase are passed over, so its faces needn't be those that it has at other thicknesses. It was cut through a plane of cations, which left at least one face grooved or stepped, with its outer plane only partly filled. Its layers here are equal groups of cations in order of their heights as cut, and one may span two planes.", "r²SCAN+rVV10": 3.77, "one-shot HSE06": 4.97}, {"member": "antipolar orthorhombic (Pbca), (010)", "note": "A film that we count as having left this phase is 0.19 J/m² lower in r²SCAN+rVV10. Any faces with which it leaves its phase are passed over, so its faces needn't be those that it has at other thicknesses.", "r²SCAN+rVV10": 4.15, "one-shot HSE06": 5.38}, {"member": "antipolar orthorhombic (Pbca), (100)", "note": "A film that we count as having left this phase is 0.20 J/m² lower in r²SCAN+rVV10. Any faces with which it leaves its phase are passed over, so its faces needn't be those that it has at other thicknesses.", "r²SCAN+rVV10": 3.91, "one-shot HSE06": 5.13, "HSE06": 4.99}, {"member": "monoclinic (P2₁/c), (001)", "r²SCAN+rVV10": 4.06, "one-shot HSE06": 5.29, "HSE06": 5.17}, {"member": "monoclinic (P2₁/c), (010)", "r²SCAN+rVV10": 3.89, "one-shot HSE06": 5.12, "HSE06": 5.01}, {"member": "monoclinic (P2₁/c), (100)", "r²SCAN+rVV10": 3.89, "one-shot HSE06": 5.07, "HSE06": 4.94}, {"member": "non-polar orthorhombic (Pbcn), (100)", "note": "A film that we count as having left this phase is 0.21 J/m² lower in r²SCAN+rVV10. Any faces with which it leaves its phase are passed over, so its faces needn't be those that it has at other thicknesses.", "r²SCAN+rVV10": 4.58, "one-shot HSE06": 5.8, "HSE06": 5.69}, {"member": "polar orthorhombic (Pca2₁), (001)", "note": "It has left its phase, as it was cut, and its middle fits the monoclinic (P2₁/c) crystal.", "r²SCAN+rVV10": 3.95, "one-shot HSE06": 5.13, "HSE06": 5.0}, {"member": "polar orthorhombic (Pca2₁), (010)", "note": "A film that we count as having left this phase is 0.22 J/m² lower in r²SCAN+rVV10. Any faces with which it leaves its phase are passed over, so its faces needn't be those that it has at other thicknesses.", "r²SCAN+rVV10": 3.98, "one-shot HSE06": 5.17, "HSE06": 5.06}, {"member": "polar orthorhombic (Pca2₁), (100)", "note": "A film that we count as having left this phase is 0.46 J/m² lower in r²SCAN+rVV10. Any faces with which it leaves its phase are passed over, so its faces needn't be those that it has at other thicknesses.", "r²SCAN+rVV10": 3.87, "one-shot HSE06": 5.07, "HSE06": 4.91}, {"member": "tetragonal (P4₂/nmc), (001)", "note": "It keeps its phase only while its symmetry is held.", "r²SCAN+rVV10": 3.81, "one-shot HSE06": 5.09, "HSE06": 4.93}, {"member": "tetragonal (P4₂/nmc), (110)", "note": "It keeps its phase only while its symmetry is held.", "r²SCAN+rVV10": 3.51, "one-shot HSE06": 4.74, "HSE06": 4.61}], "agreement": {"margin": 0.05, "all methods": {"on_each_member's_sign": {"agree": 12, "disagree": 0}, "on_each_pair's_order": {"agree": 49, "disagree": 0, "too_close_to_tell": 17}}, "one-shot HSE06 against r²SCAN+rVV10": {"on_each_member's_sign": {"agree": 12, "disagree": 0}, "on_each_pair's_order": {"agree": 49, "disagree": 0, "too_close_to_tell": 17}, "mean_difference": 1.22, "mean_absolute_difference_as_percent_of_the_mean_size": 30.8, "mean_absolute_difference_in_changes_between_members_as_percent_of_their_mean_size": 11.7}, "HSE06 against r²SCAN+rVV10": {"on_each_member's_sign": {"agree": 10, "disagree": 0}, "on_each_pair's_order": {"agree": 33, "disagree": 0, "too_close_to_tell": 12}, "mean_difference": 1.09, "mean_absolute_difference_as_percent_of_the_mean_size": 27.5, "mean_absolute_difference_in_changes_between_members_as_percent_of_their_mean_size": 13.4}}}, {"quantity": "the crystal's ionisation energy through the film's faces, as their mean, in eV", "methods_and_checks": ["Single points, in VASP unless another code is named, on r²SCAN+rVV10 structures that the learned potential PET-MAD searched, at 0 K with static nuclei. One-shot HSE06 is HSE06's energy and levels on r²SCAN+rVV10's orbitals, without self-consistency. The crystals' ionisation energies in HSE06, one-shot or self-consistent, against 9 from photoemission on oxides and GaN: 7% off on average (our mark is 10%), and 3 are too large in size; the changes between them are 71% off (mark 50%), and 24 of 27 go the right way. This missed our marks. A search with twice the effort, from another seed, found a lower form, by over 0.02 J/m², in 0 of 40 bare films that keep their phase. The largest gain was 0.00 J/m², or 0% of their mean surface energy. The records give the forms so found, but a film with no such start may have missed as much. One-shot gaps are wider than self-consistent ones by 10% in TiO2, 32% in CeO2, and within 5% of them in our other compounds that had both."], "members": [{"member": "antipolar orthorhombic (Pbca), (001)", "note": "A film that we count as having left this phase is 0.21 J/m² lower in r²SCAN+rVV10. Any faces with which it leaves its phase are passed over, so its faces needn't be those that it has at other thicknesses. It was cut through a plane of cations, which left at least one face grooved or stepped, with its outer plane only partly filled. Its layers here are equal groups of cations in order of their heights as cut, and one may span two planes.", "r²SCAN+rVV10": 7.71, "one-shot HSE06": 8.45}, {"member": "antipolar orthorhombic (Pbca), (010)", "note": "A film that we count as having left this phase is 0.19 J/m² lower in r²SCAN+rVV10. Any faces with which it leaves its phase are passed over, so its faces needn't be those that it has at other thicknesses.", "r²SCAN+rVV10": 8.23, "one-shot HSE06": 8.99}, {"member": "antipolar orthorhombic (Pbca), (100)", "note": "A film that we count as having left this phase is 0.20 J/m² lower in r²SCAN+rVV10. Any faces with which it leaves its phase are passed over, so its faces needn't be those that it has at other thicknesses.", "r²SCAN+rVV10": 7.97, "one-shot HSE06": 8.7, "HSE06": 8.72}, {"member": "monoclinic (P2₁/c), (001)", "r²SCAN+rVV10": 7.47, "one-shot HSE06": 8.2, "HSE06": 8.17}, {"member": "monoclinic (P2₁/c), (010)", "r²SCAN+rVV10": 8.16, "one-shot HSE06": 8.89, "HSE06": 8.9}, {"member": "monoclinic (P2₁/c), (100)", "r²SCAN+rVV10": 7.82, "one-shot HSE06": 8.55, "HSE06": 8.56}, {"member": "non-polar orthorhombic (Pbcn), (100)", "note": "A film that we count as having left this phase is 0.21 J/m² lower in r²SCAN+rVV10. Any faces with which it leaves its phase are passed over, so its faces needn't be those that it has at other thicknesses.", "r²SCAN+rVV10": 7.96, "one-shot HSE06": 8.69, "HSE06": 8.7}, {"member": "polar orthorhombic (Pca2₁), (001)", "note": "It has left its phase, as it was cut, and its middle fits the monoclinic (P2₁/c) crystal."}, {"member": "polar orthorhombic (Pca2₁), (010)", "note": "A film that we count as having left this phase is 0.22 J/m² lower in r²SCAN+rVV10. Any faces with which it leaves its phase are passed over, so its faces needn't be those that it has at other thicknesses.", "r²SCAN+rVV10": 7.93, "one-shot HSE06": 8.68, "HSE06": 8.69}, {"member": "polar orthorhombic (Pca2₁), (100)", "note": "A film that we count as having left this phase is 0.46 J/m² lower in r²SCAN+rVV10. Any faces with which it leaves its phase are passed over, so its faces needn't be those that it has at other thicknesses.", "r²SCAN+rVV10": 7.48, "one-shot HSE06": 8.22, "HSE06": 8.21}, {"member": "tetragonal (P4₂/nmc), (001)", "note": "It keeps its phase only while its symmetry is held.", "r²SCAN+rVV10": 7.78, "one-shot HSE06": 8.51, "HSE06": 8.52}, {"member": "tetragonal (P4₂/nmc), (110)", "note": "It keeps its phase only while its symmetry is held.", "r²SCAN+rVV10": 7.88, "one-shot HSE06": 8.58, "HSE06": 8.56}], "agreement": {"margin": 0.05, "all methods": {"on_each_member's_sign": {"agree": 11, "disagree": 0}, "on_each_pair's_order": {"agree": 47, "disagree": 0, "too_close_to_tell": 8}}, "one-shot HSE06 against r²SCAN+rVV10": {"on_each_member's_sign": {"agree": 11, "disagree": 0}, "on_each_pair's_order": {"agree": 48, "disagree": 0, "too_close_to_tell": 7}, "mean_difference": 0.734, "mean_absolute_difference_as_percent_of_the_mean_size": 9.3, "mean_absolute_difference_in_changes_between_members_as_percent_of_their_mean_size": 5.5}, "HSE06 against r²SCAN+rVV10": {"on_each_member's_sign": {"agree": 9, "disagree": 0}, "on_each_pair's_order": {"agree": 28, "disagree": 0, "too_close_to_tell": 8}, "mean_difference": 0.731, "mean_absolute_difference_as_percent_of_the_mean_size": 9.3, "mean_absolute_difference_in_changes_between_members_as_percent_of_their_mean_size": 10.4}}}, {"quantity": "the mean surface stress, in N/m", "methods_and_checks": ["Single points, in VASP unless another code is named, on r²SCAN+rVV10 structures that the learned potential PET-MAD searched, at 0 K with static nuclei. One-shot HSE06 is HSE06's energy and levels on r²SCAN+rVV10's orbitals, without self-consistency. It hasn't been checked against measurements. A search with twice the effort, from another seed, found a lower form, by over 0.02 J/m², in 0 of 40 bare films that keep their phase. The largest gain was 0.00 J/m², or 0% of their mean surface energy. The records give the forms so found, but a film with no such start may have missed as much."], "members": [{"member": "antipolar orthorhombic (Pbca), (001)", "note": "A film that we count as having left this phase is 0.21 J/m² lower in r²SCAN+rVV10. Any faces with which it leaves its phase are passed over, so its faces needn't be those that it has at other thicknesses. It was cut through a plane of cations, which left at least one face grooved or stepped, with its outer plane only partly filled. Its layers here are equal groups of cations in order of their heights as cut, and one may span two planes.", "r²SCAN+rVV10": -1.19}, {"member": "antipolar orthorhombic (Pbca), (010)", "note": "A film that we count as having left this phase is 0.19 J/m² lower in r²SCAN+rVV10. Any faces with which it leaves its phase are passed over, so its faces needn't be those that it has at other thicknesses.", "r²SCAN+rVV10": -4.81}, {"member": "antipolar orthorhombic (Pbca), (100)", "note": "A film that we count as having left this phase is 0.20 J/m² lower in r²SCAN+rVV10. Any faces with which it leaves its phase are passed over, so its faces needn't be those that it has at other thicknesses.", "r²SCAN+rVV10": -1.65}, {"member": "monoclinic (P2₁/c), (001)", "r²SCAN+rVV10": -0.69}, {"member": "monoclinic (P2₁/c), (010)", "r²SCAN+rVV10": 5.69}, {"member": "monoclinic (P2₁/c), (100)", "r²SCAN+rVV10": -0.39}, {"member": "non-polar orthorhombic (Pbcn), (100)", "note": "A film that we count as having left this phase is 0.21 J/m² lower in r²SCAN+rVV10. Any faces with which it leaves its phase are passed over, so its faces needn't be those that it has at other thicknesses.", "r²SCAN+rVV10": -2.93}, {"member": "polar orthorhombic (Pca2₁), (001)", "note": "It has left its phase, as it was cut, and its middle fits the monoclinic (P2₁/c) crystal."}, {"member": "polar orthorhombic (Pca2₁), (010)", "note": "A film that we count as having left this phase is 0.22 J/m² lower in r²SCAN+rVV10. Any faces with which it leaves its phase are passed over, so its faces needn't be those that it has at other thicknesses.", "r²SCAN+rVV10": -0.43}, {"member": "polar orthorhombic (Pca2₁), (100)", "note": "A film that we count as having left this phase is 0.46 J/m² lower in r²SCAN+rVV10. Any faces with which it leaves its phase are passed over, so its faces needn't be those that it has at other thicknesses.", "r²SCAN+rVV10": -3.25}, {"member": "tetragonal (P4₂/nmc), (001)", "note": "It keeps its phase only while its symmetry is held.", "r²SCAN+rVV10": 0.01}, {"member": "tetragonal (P4₂/nmc), (110)", "note": "It keeps its phase only while its symmetry is held.", "r²SCAN+rVV10": 5.06}]}, {"quantity": "the vacuum's level beside the polarisation's negative face, over that beside its positive one, in eV", "methods_and_checks": ["Single points, in VASP unless another code is named, on r²SCAN+rVV10 structures that the learned potential PET-MAD searched, at 0 K with static nuclei. One-shot HSE06 is HSE06's energy and levels on r²SCAN+rVV10's orbitals, without self-consistency. It hasn't been checked against measurements. A search with twice the effort, from another seed, found a lower form, by over 0.02 J/m², in 0 of 40 bare films that keep their phase. The largest gain was 0.00 J/m², or 0% of their mean surface energy. The records give the forms so found, but a film with no such start may have missed as much."], "members": [{"member": "polar orthorhombic (Pca2₁), (001)", "note": "It has left its phase, as it was cut, and its middle fits the monoclinic (P2₁/c) crystal.", "r²SCAN+rVV10": 0.0, "r²SCAN": 0.0, "PBEsol": 0.0, "LDA": 0.0}, {"member": "polar orthorhombic (Pca2₁), (100)", "note": "A film that we count as having left this phase is 0.46 J/m² lower in r²SCAN+rVV10. Any faces with which it leaves its phase are passed over, so its faces needn't be those that it has at other thicknesses.", "r²SCAN+rVV10": 0.43, "r²SCAN": 0.43, "PBEsol": 0.43, "LDA": 0.43}], "agreement": {"margin": 0.05, "all methods": {"on_each_member's_sign": {"agree": 1, "disagree": 0, "too_close_to_tell": 1}, "on_each_pair's_order": {"agree": 1, "disagree": 0}}, "r²SCAN against r²SCAN+rVV10": {"on_each_member's_sign": {"agree": 1, "disagree": 0, "too_close_to_tell": 1}, "on_each_pair's_order": {"agree": 1, "disagree": 0}, "mean_difference": 0.0, "mean_absolute_difference_as_percent_of_the_mean_size": 0.0, "mean_absolute_difference_in_changes_between_members_as_percent_of_their_mean_size": 0.0}, "PBEsol against r²SCAN+rVV10": {"on_each_member's_sign": {"agree": 1, "disagree": 0, "too_close_to_tell": 1}, "on_each_pair's_order": {"agree": 1, "disagree": 0}, "mean_difference": 0.0, "mean_absolute_difference_as_percent_of_the_mean_size": 0.0, "mean_absolute_difference_in_changes_between_members_as_percent_of_their_mean_size": 0.0}, "LDA against r²SCAN+rVV10": {"on_each_member's_sign": {"agree": 1, "disagree": 0, "too_close_to_tell": 1}, "on_each_pair's_order": {"agree": 1, "disagree": 0}, "mean_difference": 0.0, "mean_absolute_difference_as_percent_of_the_mean_size": 0.0, "mean_absolute_difference_in_changes_between_members_as_percent_of_their_mean_size": 0.0}}}, {"quantity": "the polar shift in the film's middle, as a percentage of the crystal's", "methods_and_checks": ["Single points, in VASP unless another code is named, on r²SCAN+rVV10 structures that the learned potential PET-MAD searched, at 0 K with static nuclei. One-shot HSE06 is HSE06's energy and levels on r²SCAN+rVV10's orbitals, without self-consistency. It hasn't been checked against measurements. A search with twice the effort, from another seed, found a lower form, by over 0.02 J/m², in 0 of 40 bare films that keep their phase. The largest gain was 0.00 J/m², or 0% of their mean surface energy. The records give the forms so found, but a film with no such start may have missed as much."], "members": [{"member": "polar orthorhombic (Pca2₁), (001)", "note": "It has left its phase, as it was cut, and its middle fits the monoclinic (P2₁/c) crystal."}, {"member": "polar orthorhombic (Pca2₁), (010)", "note": "A film that we count as having left this phase is 0.22 J/m² lower in r²SCAN+rVV10. Any faces with which it leaves its phase are passed over, so its faces needn't be those that it has at other thicknesses.", "r²SCAN+rVV10": 114.0}, {"member": "polar orthorhombic (Pca2₁), (100)", "note": "A film that we count as having left this phase is 0.46 J/m² lower in r²SCAN+rVV10. Any faces with which it leaves its phase are passed over, so its faces needn't be those that it has at other thicknesses.", "r²SCAN+rVV10": 80.0}]}]}